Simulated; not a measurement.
{"formula": "GdPt2Sn", "space_group": "P6_3/mmc", "property": "Mössbauer parameters", "of": {"nucleus": "155Gd"}, "method": {"name": "r²SCAN", "program": "dft", "known_error": "In our tests its isomer shifts missed 17 measured ones by 0.02 mm/s on average, of a range of 0.7."}, "notes": ["The parameters are for atoms at rest. Velocities are for the γ ray of 86.5 keV. The coupling is eQVzz, for the ground level's tabulated quadrupole moment Q of +1270 mb (Stone, IAEA, INDC(NDS)-0833, 2021).", "The isomer shift is against a source in SmPd₃, from the density at the nucleus by a straight line that is fitted to the measured shifts of 17 sites. Thirteen of those sites are in closely related silicides, and none is in an oxide. In our tests on three metals, Vzz was 0.4 to 1.6 times the measured one.", "Spin–orbit coupling is left out, which can move the gradients at and beside Gd, Pt and Sn. In our tests it moved some heavy elements' by next to nothing, and Bi's in Bi₂Se₃ by over half.", "The gradients are those of the magnetic state, whose order, uneven filling of the orbitals or slight distortion can give a site a gradient or an asymmetry that the structure's symmetry forbids.", "The remaining notes are on the crystal's structure and ground state.", "r²SCAN can choose the wrong magnetic order in a metal."], "caution": "The crystal's structure or ground state is in some doubt; see the notes after the results.", "values": {"sites": {"Gd": {"isomer_shift_mm_per_s": 0.38, "quadrupole_coupling_mm_per_s": -3.41, "Vzz_1e21_V_per_m2": -7.76, "asymmetry": 0, "Vzz_axis": "along c (towards a neighbouring Pt)"}}}, "structure": {"cell": {"a": 4.545, "c": 9.158}, "sites": [["Gd", "2c", "1/3", "2/3", 0.25], ["Pt", "4f", "1/3", "2/3", 0.5878], ["Sn", "2a", 0, 0, 0]], "relaxed_in": "r²SCAN", "starting_structure": "a measured one from the Crystallography Open Database"}, "ground_state": {"method": "r²SCAN", "program": "dft", "energy_above_hull_meV_per_atom": 0, "magnetic_order": "ferromagnetic", "kind_of_order_is_decided_in_this_method": false}, "notes_on_the_results": {"notes": ["No hyperfine field is given, since in our tests at Eu and Gd its contact part was 3 to 8 times the whole measured field.", "The remaining notes are on the crystal's structure and ground state.", "Learned potentials relaxed some other structures of this formula and put them higher, and DFT didn't calculate them, so one may still be lower.", "The magnetic order is undecided, since the lowest states are too close to rank with confidence."]}, "run_times": {"this_property": ["r²SCAN single point with electric field gradients, 2 runs (8 atoms, spin-polarised): 36 s (1,372 k-points) and 63 s (2,916 k-points) on 16 vCPUs (AMD EPYC)."]}}